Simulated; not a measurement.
{"formula": "Al2GeO4F2", "space_group": "Pnma", "property": "point defect", "of": {"defect": "O vacancy", "site": ["O", "4c", 0.0345, 0.25, 0.2786]}, "method": {"name": "DD-RSH-CAM supercell at one k-point, with the atoms held where r²SCAN left them after a search in PBEsol, and corrected for its size", "program": "VASP 6.6.1, with our DFT code for the band gap and the permittivities, and pydefect 0.10.1 for the correction", "known_error": "Seven anion vacancies' levels were 0.2 eV from measured ones on average."}, "notes": ["Only the nearest neighbours are listed, so longer bonds may be left out.", "The remaining notes are on the crystal's structure and ground state.", "The gap in r²SCAN is typically 20 to 30% too narrow, by our tests."], "caution": "Some of these results are doubtful; see the notes after them.", "structure": {"cell": {"a": 8.988, "b": 8.529, "c": 4.758}, "sites": [["Al", "8d", 0.131, 0.082, 0.093], ["Ge", "4c", 0.4399, 0.25, 0.9003], ["O", "4c", 0.0345, 0.25, 0.2786], ["O", "4c", 0.2462, 0.25, 0.9563], ["O", "8d", 0.0088, 0.5838, 0.2063], ["F", "8d", 0.249, 0.5534, 0.8959]], "relaxed_in": "r²SCAN", "starting_structure": "a measured one from the Crystallography Open Database"}, "values": {"host_band_gap_eV": 9.13, "stable_charges": [2, 1, 0], "further_charges_may_be_stable": true, "transition_levels": [{"charges": "+2/+1", "above_valence_band_eV": 4.25, "below_conduction_band_eV": 4.87}, {"charges": "+1/0", "above_valence_band_eV": 4.38, "below_conduction_band_eV": 4.75}]}, "ground_state": {"method": "r²SCAN", "program": "our DFT code", "energy_above_hull_meV_per_atom": 0, "magnetic_order": "none"}, "notes_on_the_results": {"notes": ["Charges from +2 to 0 were calculated, in a supercell of 72 atoms whose images lie 9.5 Å apart. There, at one mean-value k-point, away from Γ, VASP relaxed ten defect structures with PBEsol, and then, with r²SCAN, the best at each charge that the defect held. A relaxation stops, often at its first step in the second functional, once it is predicted to gain under 4 meV more in the first or 8 meV in the second, and that gain is counted. One that runs out of steps may have up to 50 meV left. The size correction (after Kumagai and Oba) uses a static permittivity of 6.6 to 7.0 by axis. Of three sites it is on the one that is lowest at a charge of +2, by 0.28 and 0.47 eV in PBEsol. Its other charges were started only there, and on another site its levels may differ.", "VASP then ran DD-RSH-CAM on three of the defect's structures and on the perfect cell, with the atoms held. Those are the states that were stable in r²SCAN or might become so, and the hybrid hasn't tested any other charge. The valence-band top is the perfect cell's highest level, moved by r²SCAN's step from its k-point to the true top, and the gap of 9.1 eV is DD-RSH-CAM's by our DFT code. DD-RSH-CAM's share of exact exchange falls from 100% at short range to 36% at long range, which is the inverse of the crystal's electronic permittivity, and is half way between at 0.3 Å.", "As the Fermi level rises through the gap, the defect's charge goes from +2 to +1, then 0. (+2/+1) lies 4.25 eV above the valence-band top and 4.87 eV below the conduction-band bottom. (+1/0) lies 4.38 eV above the valence-band top and 4.75 eV below the conduction-band bottom. No negative state was found to be stable in the gap.", "Counting from the valence-band top, the study from r²SCAN's energies, in HSE06's gap of 6.5 eV, has (+2/0) at 2.49 eV. That puts (+2/0) 3.98 eV below HSE06's conduction-band bottom.", "At a charge of +2, one Ge atom nearby moves 1.2 Å away from the site, and then has 3 O at 1.75 Å. At a charge of +1, with one unpaired electron and 49% of the atoms' spin on one Ge, its nearest Ge (at first 1.75 Å away) moves by under 0.05 Å on average, and its 2 nearest Al (at first 1.89 Å away) move about 0.25 Å outwards. At a charge of 0, its nearest Ge (at first 1.75 Å away) moves about 0.35 Å inwards, and its 2 nearest Al (at first 1.89 Å away) move about 0.1 Å outwards.", "At a charge of 0, DD-RSH-CAM leaves a force of 1.4 eV/Å, net of any in the perfect cell, on an atom, so that state might gain up to some tenths of an eV by relaxing.", "No run was made at a negative charge, since the search stops where PBEsol shows no level of the defect's own for more electrons, so such a state isn't ruled out.", "The study in r²SCAN has these doubts, which the hybrid hasn't tested. With the Fermi level at the valence-band top, F on O's site and a distant vacancy of F together cost 1.2 eV less, so there this vacancy may turn into such a pair.", "The charge +1 is stable by only 0.06 eV, which is within this method's error, so it may not be stable at all. In our tests on nine oxides of Zn, Cd or main-group metals, DD-RSH-CAM's gap was always wider than the measured one, by 0.7 eV on average. So this gap may be too wide, and levels may lie nearer one edge or both than is given."]}, "run_times": {"this_property": ["Our DFT code, r²SCAN DFPT permittivity and Born charges with their ground state (36 atoms, 24 k-points, further k-points of its own for the field's response): 22 s on 16 vCPUs (AMD EPYC).", "Our DFT code, RPA@r²SCAN dielectric matrix at one q-point with its ground state (36 atoms, 2 k-points, 1,521 empty bands, 150 eV screening cutoff): 56 s on 16 vCPUs (AMD EPYC).", "Our DFT code, DD-RSH-CAM single point (36 atoms, 16 k-points): 56 s on 16 vCPUs (AMD EPYC).", "Our DFT code, r²SCAN single point (36 atoms, 24 k-points): 13 s on 4 vCPUs (AMD EPYC).", "Our DFT code, HSE06 single point (36 atoms, 16 k-points): 64 s on 16 vCPUs (AMD EPYC).", "Our DFT code, r²SCAN single point with band energies (36 atoms, 54 k-points, bands at 4 k-points): 11 s on 16 vCPUs (AMD EPYC).", "Our DFT code, r²SCAN DFPT Γ-point phonons, permittivity and Born charges with their ground state (36 atoms, 24 k-points, further k-points of its own for the field's response): 81 s on 16 vCPUs (AMD EPYC).", "pydefect, finite-size charge corrections, 10 runs: 2 to 3 s each on 4 vCPUs (AMD EPYC), summing to 22 s.", "Its runs, timed or not, include those on the perfect crystal, and the semilocal search for the defect's structures."]}}